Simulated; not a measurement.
{"formula": "Ba2GeSi", "space_group": "Amm2", "property": "Bader charges", "method": {"name": "r²SCAN, with Bader's analysis of the density", "program": "our DFT code", "known_error": "In our tests on over 100 crystals, our DFT code's and VASP's mean charges of an element differed by 0.01 e in the median, and by about 0.3 e at most, in perchlorates, where our DFT code's match a calculation with all the electrons."}, "notes": ["A Bader charge is not an oxidation state: in a salt it's usually smaller, and in an alloy it also counts how the atoms share the space.", "Our own script averages the atoms' charges, and gives any maximum of the density on a bond between two like atoms of a non-metal or metalloid to those atoms.", "Electrons between the atoms, as in an electride, count as an atom's unless the density has a maximum there."], "structure": {"cell": {"a": 4.228, "b": 5.076, "c": 12.057}, "sites": [["Ba", "2a", 0, 0, 0], ["Ba", "2b", 0.5, 0, 0.2759], ["Ge", "2a", 0, 0, 0.699], ["Si", "2b", 0.5, 0, 0.5773]], "relaxed_in": "r²SCAN", "starting_structure": "a calculated one from the Open Quantum Materials Database"}, "values": {"mean_charges_e": {"Ba": 1.13, "Ge": -1.18, "Si": -1.07}, "mean_basin_volumes_Å3": {"Ba": 31.1, "Ge": 33.9, "Si": 33.3}}, "ground_state": {"method": "r²SCAN", "program": "our DFT code", "energy_above_hull_meV_per_atom": 7, "magnetic_order": "none"}, "run_times": {"this_property": ["Our DFT code, r²SCAN single point with Bader charges (4 atoms, 1,760 k-points): 34 s on 4 vCPUs (AMD EPYC)."]}}